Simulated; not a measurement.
{"formula": "Cs2Ba3I8", "space_group": "C2/m", "property": "orbital make-up of the electronic states", "method": {"name": "r²SCAN+rVV10, with Löwdin's projections of the states", "program": "our DFT code", "known_error": "In our tests on 61 crystals, our DFT code and VASP agreed within 0.05 eV on a centre and 1 point on a share nine times in ten, but another choice of orbitals often changes a share by 10 to 60% of itself, and typically moves a centre by 0.1 eV, or by 0.3 for an early metal's d and 0.7 for a metal's p."}, "notes": ["Our DFT code projects the states on free atoms' orbitals, made orthogonal by Löwdin's method, and our own script averages over energy, so counts and shares are approximate.", "A shell's centre is the mean energy of the middle 80% of its filled states, over all its element's atoms, and its marks are the means around their 10% and 90% points. Its count includes its share of the bonds, so a formally empty shell has one too.", "Energies are from the valence-band top, and states are counted down to −17 eV. A shell may have gaps between its marks, so its centre is a mean and needn't be a level. Weight in a distant band can pull a mark far out, and the centre too.", "The shares of the highest filled and the lowest empty state are means over any states that are degenerate with them. Those within 0.3 eV can differ, since a flatter band nearby can outweigh that state.", "The rest of the states lies in shells that aren't named, such as most elements' outer s, or in no orbital, as between the atoms. Most metals' empty p shells aren't projected on, so their neighbours' counts and shares take in part of that weight.", "The empty d shell of Ba is projected on for the shares, and not for the counts.", "The empty d shell of Cs isn't projected on, so the other atoms' shares take in part of that weight.", "The d shell of Ba is wide enough to take in part of the neighbours' states, so its weight in the filled states can be too high.", "These states are calculated without spin–orbit coupling, which would split Ba 5p, Cs 5p and I 5p.", "The remaining notes are on the crystal's structure and ground state.", "The gap of a halide in r²SCAN+rVV10 is typically 25 to 35% too narrow, by our tests.", "With spin–orbit coupling a gap in r²SCAN+rVV10 is usually too narrow, so it needn't be nearer the real one than the gap without."], "structure": {"cell": {"a": 18.225, "b": 10.208, "c": 8.712, "beta": 109.38}, "sites": [["Cs", "4i", 0.2694, 0, 0.8358], ["Ba", "2a", 0, 0, 0], ["Ba", "4h", 0, 0.2596, 0.5], ["I", "4i", 0.1065, 0, 0.4114], ["I", "4i", 0.3762, 0, 0.5283], ["I", "8j", 0.1126, 0.2289, 0.9005]], "relaxed_in": "r²SCAN+rVV10", "starting_structure": "a calculated one from the Alexandria database"}, "values": {"filled_shells": {"Cs 5p": {"electrons_per_atom": 6.0, "centre_eV": -6.88, "lower_mark_eV": -6.9, "upper_mark_eV": -6.8}, "Ba 5p": {"electrons_per_atom": 6.0, "centre_eV": -11.81, "lower_mark_eV": -12.1, "upper_mark_eV": -10.8}, "I 5p": {"electrons_per_atom": 5.8, "centre_eV": -0.65, "lower_mark_eV": -1.2, "upper_mark_eV": -0.1}}, "shares_within_0.3_eV_of_the_valence_band_top_percent": {"I 5p": 96, "Ba 5d": 2, "the rest": 2}, "shares_within_0.3_eV_of_the_conduction_band_bottom_percent": {"Ba 5d": 82, "I 5p": 5, "the rest": 13}, "shares_of_the_highest_filled_state_percent": {"I 5p": 98, "Ba 5d": 1, "the rest": 1}, "shares_of_the_lowest_empty_state_percent": {"Ba 5d": 85, "I 5p": 4, "the rest": 10}}, "ground_state": {"method": "r²SCAN+rVV10", "program": "our DFT code", "energy_above_hull_meV_per_atom": 106, "magnetic_order": "none"}, "notes_on_the_results": {"notes": ["The highest energy at which Cs 5p holds most of the states is −6.79 eV, and the next band begins 5.25 eV above that. The highest energy at which Ba 5p holds most of the states is −11.69 eV, and the next band begins 0.65 eV above that."]}, "run_times": {"this_property": ["Our DFT code, r²SCAN+rVV10 single point with density of states, 2 runs (13 atoms, 3×3×3 k-mesh, 7×7×7 k-mesh for the density of states): 78 s to 2.1 min each on 16 vCPUs (Intel Xeon).", "Of these, the runs added for the analysis of the shells (methods run: r²SCAN+rVV10) used 33 vCPU-minutes.", "Of these, the runs added for the analysis of the band edges (methods run: r²SCAN+rVV10) used 21 vCPU-minutes.", "A calculation may also rest on runs that weren't added for it."]}}